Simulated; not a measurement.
{"film": "amorphous In–Zn oxide (In:Zn = 1:3)", "defect": "one added H", "method": "Plane-wave PAW DFT in VASP 6.6.1, with the potentials In_d, Ga_d_GW, Zn, O and H, at 450 eV, in a periodic amorphous cell of about 72 metal atoms, made self-consistent at the one k-point (¼, ¼, ¼). Each run begins with a rough one in PBEsol, which in a charged cell gives a BRMIX warning, as it starts from neutral atoms. Every run is a single point at a structure that r²SCAN relaxed in our DFT code, in a cell that a learned potential had quenched. A defect's structure is a minimum from a search about one site. It needn't be the lowest there, nor its charge the stable one. The cell has one defect for about 100 O, and a uniform background cancels any charge. Its O are matched to the perfect film's by the least movement, which also names any vacant site, and a distance from the defect is from the nearest of that site and its H. r²SCAN and LAK are meta-GGAs, and HSE06 is a screened hybrid. A quadrupole coupling, as NMR sees it, is C_Q = eQV_zz/h, where V_zz is the largest principal value in size of the electric field gradient at the nucleus, with the atoms at rest and no spin. η is that tensor's asymmetry, from 0 to 1, and near 1 the sign of C_Q means little. Q is 2.85783 for ²H, −25.58 for ¹⁷O, 772 for ¹¹⁵In, 107 for ⁷¹Ga and 122 for ⁶⁷Zn, in mb (Pyykkö, Mol. Phys. 116, 1328, 2018), the last good to 8%. The cores are frozen, so their polarisation is left out. The atoms described are any H, any hydroxyl's O, the nearest metal to any H on metal and, where electrons are trapped, the nearby metal or pair of metals whose spheres gain most s electrons in r²SCAN. Beside an H, those must also match the metals that hold the electrons in our DFT code. If that leaves no O or no metal, the most changed one is added, which is that within 4 Å whose 1s level the defect moves most, up or down. In, Ga and Zn count as bonded to O within 2.65, 2.35 and 2.5 Å, and to H within 2.45, 2.2 and 2.25, and H to O within 1.3.", "film's_making": "The film is modelled by 7 cubic, periodic and stoichiometric cells of 153 atoms, with no surface and no hydrogen of their own. A learned potential cooled each from a melt, at 30 K/ps from 1,900 to 700 K, at no pressure. Most compositions were cooled more slowly, but those like this one then tend to crystallise. 3 more of this film's cells were dropped for beginning to crystallise. r²SCAN relaxed the cells to zero pressure, though a cube keeps a shear stress of about 1 GPa, and aged them: it put a vacancy (neutral, and +2) or a proton at each O, or a hydride beside each metal atom, relaxed, undid that and relaxed again, and kept any form that was over 0.04 eV lower with no O–O or metal–metal bond. A wider search can still find lower ones. A sputtered or ALD film isn't made so, and its structure may differ.", "known_errors": "Against PySCF's r²SCAN with all electrons in 11 small molecules, the gradients at In, Ga and Zn were on average 10 to 12% too small with the usual potentials, and 2 to 4% with semicore ones, which free the next s and p shells. With either they were about 4% too small at O, and 3% too large at H. In four cells of amorphous InGaZnO₄, semicore potentials raised In's by 10%, Ga's by 9% and Zn's by 4%. No value here is corrected for that. In five defects' cells with the usual potentials, a cutoff of 600 eV or four k-points moved an element's in r²SCAN by under 1% on average. No larger cell was tried, and no second code has repeated a film.", "lab_check": "Against seven measured couplings of Zn, Ga and O in crystalline oxides and hydroxides, r²SCAN's median miss was 20%, which misses our bar of 15%, LAK's 20% and HSE06's 18%. r²SCAN's were 20 to 26% too small at three Ga, 43% at the one Zn, and up to 17% too large at three O. With semicore potentials, which we tried afterwards, its median miss was 18%. We found none at In or H, or in a film.", "series": "Quadrupole couplings: added H atoms in amorphous In–Zn oxide (In:Zn = 1:3)", "cell": {"name": "cell 7, site 93", "atoms_with_no_defect": "In18 Zn54 O81", "side_Å": 12.42, "film's_density_g/cm³": 6.03}, "charge": "−1", "hydrogen_is": "H on metal", "atoms_within_4_Å_of_the_defect_or_described_below,_by_their_numbers_in_this_cell,_xyz_in_Å": "H 153: 0.00 0.00 0.00; Zn 25: 0.79 -0.52 1.27; In 12: -0.61 -0.23 -1.83; Zn 19: -1.53 1.86 0.08; O 135: -0.48 1.93 -1.59; O 93: -2.64 -0.07 -1.09; O 125: 0.03 2.61 1.20; O 124: -0.62 -2.46 -1.36; O 147: 2.74 -0.11 1.14; O 97: 1.41 -0.99 -2.50; O 113: -0.04 -0.47 3.02; O 91: 0.85 -2.54 1.50; Zn 38: -1.87 -0.09 2.47; O 109: -2.13 -1.77 1.43; Zn 47: 0.70 3.28 -0.47; Zn 21: 3.15 1.30 -0.31; O 132: -2.46 1.66 1.79; Zn 28: 1.25 -2.84 -1.69; In 9: -0.98 -3.40 0.55; Zn 52: 3.20 -1.03 -1.86; O 94: 2.41 2.75 -1.29", "about_this_form": ["This form came from a search for H on metal, which usually isn't the lowest at this charge: in r²SCAN a hydroxyl beside a metal–metal bond is often lower."], "nuclei": [{"nucleus": "²H of atom 153", "is": "an H on metal", "neighbours_(and_how_many_O_each_metal_has)": "Zn at 1.58 Å (3 O), In at 1.95 Å (5 O); nearest O at 2.54 and 2.85 Å", "C_Q_MHz": {"r²SCAN": 0.088, "LAK": 0.091, "HSE06": 0.09}, "η": {"r²SCAN": 0.14, "LAK": 0.14, "HSE06": 0.15}}, {"nucleus": "¹⁷O of atom 135", "is": "the most changed O within 4 Å", "neighbours_(and_how_many_O_each_metal_has)": "Zn at 1.97 Å (4 O), Zn at 2.11 Å (4 O), In at 2.18 Å (5 O), In at 2.26 Å (6 O)", "from_the_defect_Å": 2.54, "in_the_perfect_film": "Zn at 1.92 Å (4 O), Zn at 1.92 Å (4 O), In at 2.05 Å (5 O)", "moved_from_there_Å": 2.01, "in_the_perfect_film_in_r²SCAN": {"C_Q_MHz": 3.58, "η": 0.51}, "C_Q_MHz": {"r²SCAN": -1.85, "LAK": 1.69, "HSE06": -2.04}, "η": {"r²SCAN": 0.95, "LAK": 0.95, "HSE06": 0.85}}, {"nucleus": "⁶⁷Zn of atom 25", "is": "the nearest metal to an H on metal", "neighbours": "O at 1.94, 2.00 and 2.04 Å; H at 1.58 Å; nearest metal Zn at 2.95 Å", "from_the_defect_Å": 1.58, "in_the_perfect_film": "O at 1.92, 1.97, 2.02 and 2.04 Å; nearest metal Zn at 2.95 Å", "moved_from_there_Å": 0.08, "in_the_perfect_film_in_r²SCAN": {"C_Q_MHz": -18.4, "η": 0.82}, "C_Q_MHz": {"r²SCAN": 15.5, "LAK": 16.1, "HSE06": 16.1}, "η": {"r²SCAN": 0.92, "LAK": 0.9, "HSE06": 0.92}}], "other_atoms_within_4_Å": {"columns": "the atom (and its neighbours), its distance from the defect in Å, C_Q in MHz in the perfect film in r²SCAN, the same here in r²SCAN, LAK and HSE06, and η here in r²SCAN", "rows": ["In 12 (5 O and 1 H, was 5 O) 1.95 -198 -119 -119 -124 0.88", "Zn 19 (4 O) 2.41 -19.0 30.0 30.6 30.5 0.96", "O 93 (In2Zn, was In2Zn2) 2.85 2.65 3.11 2.93 3.27 0.26", "O 125 (Zn4) 2.87 3.73 3.05 2.90 3.14 0.13", "O 124 (In3Zn) 2.88 2.46 2.10 2.06 2.15 0.85", "O 147 (InZn3) 2.97 1.46 -1.45 -1.41 -1.49 0.81", "O 97 (InZn3) 3.04 -3.59 -3.65 -3.49 -3.79 0.38", "O 113 (Zn4) 3.06 1.61 1.33 1.30 1.32 0.49", "O 91 (In2Zn2) 3.07 -3.41 -3.70 -3.52 -3.97 0.64", "Zn 38 (4 O) 3.10 -12.1 -12.4 -12.6 -12.7 0.99", "O 109 (InZn3) 3.12 -3.79 -3.78 -3.60 -3.97 0.55", "Zn 47 (4 O) 3.38 24.9 17.1 17.5 17.7 0.96", "Zn 21 (4 O) 3.42 -22.7 -21.0 -21.3 -22.1 0.52", "O 132 (Zn4) 3.46 1.91 1.49 1.41 1.57 0.79", "Zn 28 (4 O) 3.54 24.6 27.5 28.0 27.9 0.77", "In 9 (6 O) 3.59 86 77 77 83 0.53", "Zn 52 (3 O) 3.85 44.6 44.4 45.1 45.5 0.65", "O 94 (InZn3) 3.88 -1.95 -2.52 -2.44 -2.55 0.60"]}, "run_times": ["r²SCAN ground state, with core levels and field gradients, in VASP, 2 runs (153 to 154 atoms): 355 to 873 s each on 16 vCPUs (AMD EPYC, Intel Xeon).", "LAK ground state, with core levels and field gradients, in VASP (154 atoms): 609 s on 16 vCPUs (AMD EPYC).", "HSE06 ground state, with core levels and field gradients, in VASP (154 atoms): 2,759 s on 16 vCPUs (AMD EPYC)."]}